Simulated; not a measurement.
{"formula": "CaWB4", "space_group": "Pbam", "property": "optical response and colour of a metal", "method": {"name": "r²SCAN", "program": "dft", "known_error": "In our tests on 21 metals, its reflectance near 633 nm missed the measured one by 4 percentage points in the median, but by 19 to 28 in copper, TiN and AuAl₂, and in an earlier test by 38 in VN."}, "notes": ["The spectrum is that of independent particles, without local fields or spin–orbit coupling. The free electrons' damping isn't calculated, but taken as 0.1 eV. The transitions between bands are smeared by 0.1 eV, and their lifetimes, which would smooth peaks and dips, are left out.", "A reflectance is a flat surface's at normal incidence, and the colour is that of its mirror reflection in daylight. They and ε are means over polarisations. The film is free-standing and has that mean ε, and the sunlight is AM1.5G. The sphere is far smaller than the wavelength, and a value for a range is a mean over photon energy."], "caution": "Some of these results are doubtful; see the notes after them.", "values": {"unscreened_plasma_energy_of_free_electrons_eV": null, "polarisation_of_plasmon_and_onset": "none, as they are those of the mean ε", "lowest_plasmon_eV": null, "interband_onset_eV": null, "reflectance_percent": {"450 nm": 45, "550 nm": 45, "633 nm": 45, "650 nm": 45}, "permittivity_at_633_nm": {"ε1": 13, "ε2": 16}, "interband_ε2": {"0.5 eV": 34, "0.75 eV": 17, "1 eV": 15, "1.25 eV": 18, "1.5 eV": 12, "2 eV": 17, "3 eV": 15, "5 eV": 10}, "colour_CIELAB": {"L*": 73, "a*": 0, "b*": 1, "C*": 1}, "sunlight_absorbed_by_an_opaque_piece_percent": 55, "daylight_through_a_10_nm_film_percent": 26, "width_of_hyperbolic_range_eV": 0.0, "absorption_of_a_small_sphere_in_water_um2_per_um3": {"400 to 700 nm": 11, "700 to 1350 nm": 4.0}, "mean_interband_ε2_from_800_to_2500_nm": 17}, "structure": {"cell": {"a": 6.15, "b": 11.89, "c": 3.455}, "sites": [["Ca", "4g", 0.1248, 0.1509, 0], ["W", "4g", 0.1296, 0.4149, 0], ["B", "4h", 0.0232, 0.6936, 0.5], ["B", "4h", 0.1166, 0.5481, 0.5], ["B", "4h", 0.1328, 0.9683, 0.5], ["B", "4h", 0.209, 0.8137, 0.5]], "relaxed_in": "r²SCAN", "starting_structure": "a calculated one from the Alexandria database"}, "ground_state": {"method": "r²SCAN", "program": "dft", "energy_above_hull_meV_per_atom": 49, "magnetic_order": "none"}, "notes_on_the_results": {"notes": ["In this method it is a semimetal, whose few free carriers depend on how the Fermi level is smeared. Their plasma energy comes out about 1.0 eV (0.9 along a, 0.9 along b and 1.2 along c), which is too rough to count as a value, and the plasmon gets none either.", "Up to 8 eV, the mean ε₂ of the transitions between bands has a local peak of 17 at 2.4 eV. It is already over 1 at 0.3 eV, the lowest energy that is looked at, so no onset is given.", "At 633 nm, depending on the polarisation, it reflects 43% along a, 46% along b and 48% along c, a contrast of 5 points.", "The absorption of a small sphere of it in water has no strong, clear peak between 0.5 and 5 eV, but rises to 38 μm² per μm³ by 5 eV. The sphere's plasmon needs ε₁ near −3.5 and a small ε₂.", "From 6.71 eV to 8 eV, the highest that is looked at, ε₁ is negative for one polarisation and positive for another, and that is the widest of several such stretches. But to count as hyperbolic it has to be larger in size than ε₂ in both, and no such range is 0.05 eV wide. Within that stretch it comes nearest at 7.81 eV, where ε is 1.6 + 6.7i along a, 1.3 + 6.7i along b and −1.8 + 7.4i along c.", "The remaining notes are on the crystal's structure and ground state.", "The ground state's bands, in r²SCAN, touch or overlap only slightly, and that functional can close a real gap."]}, "run_times": {"this_property": ["r²SCAN single point with independent-particle optics (24 atoms, 240 k-points, 120-point k-mesh for the optics, 196 bands, k·p interpolation between the k-points): 71 s on 16 vCPUs (Intel Xeon)."]}}